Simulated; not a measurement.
{"formula": "USn3", "space_group": "Pm-3m", "property": "electric field gradients and quadrupole couplings", "method": {"name": "r²SCAN", "program": "dft", "known_error": "In our tests on 74 crystals, none a known magnet or with a U, 83 quadrupole couplings lay typically 10% from the measured ones, but small ones can be far off, and in four salts with nearly degenerate d orbitals Fe's Mössbauer splittings were mostly 1.6 to 3 times too large."}, "notes": ["The gradients are for atoms at rest. Vzz is the tensor's principal value of largest size.", "Spin–orbit coupling is left out, which can move the gradients at and beside U and Sn. In our tests it moved some heavy elements' by next to nothing, and Bi's in Bi₂Se₃ by over half.", "The gradients are those of the magnetic state, whose order, uneven filling of the orbitals or slight distortion can give a site a gradient or an asymmetry that the structure's symmetry forbids. Where it makes a site's atoms differ, the largest is given.", "The remaining notes are on the crystal's structure and ground state.", "A partly filled 5f shell has several states in r²SCAN, and a calculation can end in one that is up to 0.1 eV per atom above the lowest, with another gap and another ranking of the magnetic orders. In our tests, r²SCAN's volumes for metals with moments on uranium ran from 4% too small to 7% too large.", "DFT can miss strong correlation in the 5f bands of uranium, so the real states at the Fermi level may be quite different.", "r²SCAN can give a metal moments that are too large, or that the real one lacks, and can choose the wrong order."], "caution": "The crystal's structure or ground state is in some doubt; see the notes after the results.", "structure": {"cell": {"a": 4.672}, "sites": [["U", "1a", 0, 0, 0], ["Sn", "3c", 0, 0.5, 0.5]], "relaxed_in": "r²SCAN", "starting_structure": "a measured one from the Crystallography Open Database"}, "values": {"sites": {"U": {"Vzz_1e21_V_per_m2": null}, "Sn": {"Vzz_1e21_V_per_m2": 18.9, "asymmetry": 0.0, "Vzz_axis": "along ⟨100⟩"}}}, "ground_state": {"method": "r²SCAN", "program": "dft", "energy_above_hull_meV_per_atom": 0, "magnetic_order": "antiferromagnetic"}, "notes_on_the_results": {"notes": ["In 10²¹ V/m², Vzz comes out as −0.01 (asymmetry 0.00) at U. That isn't given as a value, since the f shell may be partly filled, and this calculation can't be relied on for which of its orbitals are filled.", "Among the atoms of Sn, Vzz lies along 3 different directions.", "By Löwdin's projections, Sn's p orbital along the axis of Vzz holds 0.71 electrons, and the two across it 0.88 each on average. These counts move charge from anions to cations, so they compare only between sites with like neighbours, and to about 0.03 electron. In our tests an imbalance of under 0.2 electron followed the gradient poorly.", "The remaining notes are on the crystal's structure and ground state.", "The ground state's moments on uranium are the spins alone, without the orbital moments that spin–orbit coupling brings. The real moments on uranium, and their order, may be quite different, and in many such metals they vanish.", "In its magnetic order, a distortion strains the crystal by up to 0.2%, which is averaged out in the structure that is given."]}, "run_times": {"this_property": ["r²SCAN single point with electric field gradients, 2 runs (8 atoms, spin-polarised): 19 s (968 k-points) and 43 s (1,960 k-points) on 16 vCPUs (AMD EPYC).", "r²SCAN single point (8 atoms, 432 k-points, spin-polarised): 43 s on 4 vCPUs (AMD EPYC).", "Together these used 19 vCPU-minutes."]}}